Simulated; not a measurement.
{"formula": "CrPt3", "space_group": "Pm-3m", "property": "electric field gradients and quadrupole couplings", "method": {"name": "r²SCAN", "program": "dft", "known_error": "In our tests on 74 crystals, none a known magnet or with a U, 83 quadrupole couplings lay typically 10% from the measured ones, but small ones can be far off, and in four salts with nearly degenerate d orbitals Fe's Mössbauer splittings were mostly 1.6 to 3 times too large."}, "notes": ["The gradients are for atoms at rest. Vzz is the tensor's principal value of largest size. A coupling is the size of eQVzz/h, for the isotope's tabulated quadrupole moment Q (Stone, IAEA, INDC(NDS)-0833, 2021).", "Spin–orbit coupling is left out, which can move the gradients at and beside Pt. In our tests it moved some heavy elements' by next to nothing, and Bi's in Bi₂Se₃ by over half.", "The remaining notes are on the crystal's structure and ground state.", "A non-collinear magnetic order, of which none was calculated, may be lower.", "r²SCAN can give a metal moments that are too large, or that the real one lacks, and can choose the wrong order."], "caution": "Some of these results are doubtful; see the notes after them.", "values": {"sites": {"Cr": {"Vzz_1e21_V_per_m2": 0.06, "asymmetry": 0.0, "Vzz_axis": "along ⟨100⟩", "isotope": "53Cr", "quadrupole_coupling_size_MHz": 0.208, "highest_NQR_line_MHz": 0.104}, "Pt": {"Vzz_1e21_V_per_m2": null}}}, "structure": {"cell": {"a": 3.9}, "sites": [["Cr", "1a", 0, 0, 0], ["Pt", "3c", 0, 0.5, 0.5]], "relaxed_in": "r²SCAN", "starting_structure": "a measured one from the Crystallography Open Database"}, "ground_state": {"method": "r²SCAN", "program": "dft", "energy_above_hull_meV_per_atom": 0, "magnetic_order": "antiferromagnetic", "kind_of_order_is_decided_in_this_method": false}, "notes_on_the_results": {"notes": ["In 10²¹ V/m², Vzz comes out as −5.62 (asymmetry 0.28) at Pt. That isn't given as a value, since it's what is left of large parts that cancel, on which our codes have disagreed.", "At Cr, a coarser mesh of k-points changes the gradient by 69%.", "By Löwdin's projections, Cr's d orbitals hold 4.91 electrons, and dxy + dx²−y² − (dxz + dyz)/2 − dz² is 0.00, with z along the axis of Vzz. These counts move charge from anions to cations, so they compare only between sites with like neighbours, and to about 0.03 electron. A positive imbalance makes Vzz more positive, but uneven p orbitals, which aren't counted, often outweigh it.", "The structure's symmetry would allow no gradient at Cr, but the magnetic order, or a distortion too slight to be shown, breaks that symmetry.", "The gradients are those of the magnetic state, whose order, uneven filling of the orbitals or slight distortion can give a site a gradient or an asymmetry that the structure's symmetry forbids. Where it makes a site's atoms differ, the largest is given. Vzz runs from −5.62 to −1.87 at Pt. An NQR line leaves out the hyperfine field of that order, which would split it.", "The remaining notes are on the crystal's structure and ground state.", "Learned potentials relaxed some other structures of this formula and put them higher, and DFT didn't calculate them, so one may still be lower.", "The magnetic order is undecided, since the lowest states are too close to rank with confidence.", "In its magnetic order, a distortion strains the crystal by up to 0.5% and shifts atoms by up to 0.04 Å, which is averaged out in the structure that is given."]}, "run_times": {"this_property": ["r²SCAN single point with electric field gradients, 2 runs (16 atoms, spin-polarised): 31 s (768 k-points) and 40 s (392 k-points) on 16 vCPUs (AMD EPYC).", "r²SCAN single point (16 atoms, 864 k-points, spin-polarised): 43 s on 16 vCPUs (AMD EPYC).", "Together these used 30 vCPU-minutes."]}}